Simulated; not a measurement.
{"formula": "FeSO3·3H2O", "space_group": "P2_1/c", "property": "refractive index and optical absorption", "method": {"name": "r²SCAN+U+rVV10 by independent particles, moved to HSE06's gap, without excitons, local fields, phonons or spin–orbit coupling", "program": "dft", "known_error": "We have no test on magnets, and in our tests on 54 other crystals with direct gaps over 1.2 eV, it missed the refractive index measured below the gap by 3% on average."}, "notes": ["In a magnet one shift for all transitions is crude, and those within an ion's own shell, which colour many such crystals, are missing. Local fields would lower the index and the absorption most for light polarised perpendicular to its layers. In our tests on four layered semiconductors, that index less the one within the layers was 0.2 to 0.6 too high, so a large birefringence may be half the real one, and a small one many times too small or of the wrong sign.", "The onsets share the error of HSE06's gap. In our tests on 44 magnetic insulators of 3d metals, HSE06 missed the measured gap, mostly an edge of absorption, by 0.7 eV on average, and was usually too wide.", "Coordinates of k are in the reciprocal axes of the conventional cell.", "The remaining notes are on the crystal's structure and ground state.", "In our tests on oxides, the gap in r²SCAN with a U missed measured ones by 0.5 eV on average, and was about as often too wide as too narrow.", "r²SCAN+U+rVV10 can choose the wrong magnetic order, or give one to a crystal that really has none."], "caution": "Some of these results are doubtful; see the notes after them.", "values": {"refractive_index_at_long_wavelengths": 1.65, "electronic_permittivity": 2.73, "refractive_index_at_589_nm": 1.67, "refractive_index_at_589_nm_by_polarisation": {"at 27° from a": 1.66, "at 42° from c": 1.68, "along b": 1.68}, "birefringence_at_long_wavelengths": 0.026, "birefringence_at_589_nm": 0.027, "abbe_number": 48, "onset_of_direct_absorption_at_1_per_μm_eV": 5.16, "onset_above_band_gap_eV": 0.97, "onset_of_direct_absorption_at_10_per_μm_eV": 6.51, "direct_absorption_at_589_nm_per_μm": 0, "efficiency_of_an_ideal_solar_cell_0.5_μm_thick_by_direct_absorption_percent": 0.0}, "structure": {"cell": {"a": 7.226, "b": 7.898, "c": 9.065, "beta": 104.44}, "sites": [["Fe", "4e", 0.1602, 0.1439, 0.4799], ["H", "4e", 0.1462, 0.0665, 0.1196], ["H", "4e", 0.2423, -0.001, 0.9904], ["H", "4e", 0.3233, 0.5129, 0.2585], ["H", "4e", 0.3874, 0.1772, 0.7574], ["H", "4e", 0.4864, 0.0724, 0.3669], ["H", "4e", 0.4757, 0.7275, 0.0184], ["S", "4e", 0.1539, 0.7084, 0.8105], ["O", "4e", 0.0184, 0.1797, 0.2567], ["O", "4e", 0.1032, 0.6222, 0.9492], ["O", "4e", 0.2117, 0.1003, 0.0428], ["O", "4e", 0.3121, 0.6654, 0.3849], ["O", "4e", 0.3528, 0.077, 0.6911], ["O", "4e", 0.4253, 0.1707, 0.4008]], "relaxed_in": "r²SCAN+U+rVV10 (U = 2.5 eV on Fe)", "starting_structure": "a calculated one from the Materials Project"}, "ground_state": {"method": "r²SCAN+U+rVV10", "program": "dft", "energy_above_hull_meV_per_atom": 33, "magnetic_order": "antiferromagnetic"}, "notes_on_the_results": {"notes": ["Every transition is moved up by 0.69 eV, which makes the least direct gap 4.21 eV, as in HSE06. The band gap in HSE06 is 4.19 eV, and without phonons nothing is absorbed between the two.", "The transition across r²SCAN+U+rVV10's least direct gap, at the zone-boundary point k = (0.5, 0, 0), is forbidden or nearly so: its Kane energy 2|p|²/m is under 0.01 eV. The first transition at that point whose mean Kane energy is 1 eV or more lies 2.55 eV higher.", "Direct absorption that is under 1 per μm, but can still matter in a thick piece, begins at the least direct gap of 4.21 eV.", "Some polarisation reaches 1 per μm at 4.85 eV, but from 4.91 to 5.10 eV none does, and only at 5.25 eV do they all.", "Up to 11 eV, the mean ε₂, smoothed, has peaks of 2.0 at 7.2 eV and 1.9 at 8.1 eV.", "A weaker band lies below the main absorption, and the onset at 1 per μm may be either's.", "The remaining notes are on the crystal's structure and ground state.", "Two compounds that might be among its lowest competing phases, Fe₇S₈ (from the Materials Project, space group C2/c, with 30 atoms in its primitive cell) and Fe₇S₈ (from the Materials Project, space group P3_121, with 45 atoms in its primitive cell), went uncalculated, so the energy above the hull may be too low."]}, "run_times": {"this_property": ["HSE06 single point with band energies (56 atoms, 12 k-points, bands at 4 k-points, spin-polarised): 11 min on 16 vCPUs (AMD EPYC).", "r²SCAN+U+rVV10 single point with independent-particle optics, 2 runs (56 atoms, 80 k-points, spin-polarised): 4.2 min (1 k-point for the optics, 102 empty bands) and 46 min (147 empty bands) on 16 vCPUs.", "Together these used 16 vCPU-hours."]}}